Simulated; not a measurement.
{"material": "A free film of zinc blende (F-43m) AlN with (110) faces, 7 layers of cations thick, at its crystal's own lattice, bare", "series": ["A free film of zinc blende (F-43m) AlN with (110) faces, at its crystal's own lattice, bare. What changes is the thickness.", "A free film of a compound in the phase zinc blende (F-43m) with (110) faces, 7 layers of cations thick, at its crystal's own lattice, bare. What changes is the compound."], "method": "Plane-wave PAW DFT in VASP 6.6.1, with static nuclei and a 600 eV cutoff, on a neutral periodic film of Al7N7 with 14 Å of vacuum and a dipole correction. It was cut from the crystal's r²SCAN+rVV10 structure (indexed on a cell of 4.362, 4.362 and 4.362 Å at 90.0°, 90.0° and 90.0°), with a face of 3.085 × 4.362 Å at 90.0°. Energies are on a 4×2 k-mesh that is shifted off Γ. Levels are on a 4×4 one with Γ, which can miss a band's edge, and so are HSE06's energies, as differences from r²SCAN+rVV10's. One-shot HSE06 is HSE06's energy and levels on r²SCAN+rVV10's orbitals, without self-consistency. There is no vibrational energy, substrate or electrode. The learned potential PET-MAD, with an electrostatic term of ours, relaxed 129 arrangements of a face on 1 cut between the layers of cations, with the inside held, and then 10 whole films. With its steps, r²SCAN+rVV10 relaxed 1 structure. No larger cell was searched, and no other phase unless the film fell into it. Every atom was free, with no symmetry. The other functionals' values are single points on that structure and on its crystal's. By our own marks, a film keeps its phase if at most a twentieth of its middle layers' bonds break, as few are new, and as vectors they lie within 0.35 Å of the crystal's on average. A bond that moves by over 1.2 Å counts as broken.", "known_errors": ["r²SCAN+rVV10's bare surface energies, as means over Wulff shapes, against 17 measured on oxides, nearly all by calorimetry on powders: 28% off on average (our mark is 25%), and 7 are too large in size; the changes between them are 79% off (mark 50%), and 37 of 49 go the right way. This missed our marks. The measurements disagree too: monoclinic ZrO2 has 3.45 J/m² by its heat of solution (Radha et al., 2009), and 1.93 by that of adsorbing water (Drazin and Castro, 2015).", "r²SCAN+rVV10's shifts of the outer atoms, against 18 from diffraction on TiO2, Al2O3, MgO and ZnO: 64% off on average (our mark is 40%), and 12 are too large in size; 16 of 18 have the right sign. This missed our marks.", "The crystals' ionisation energies in HSE06, one-shot or self-consistent, against 9 from photoemission on oxides and GaN: 7% off on average (our mark is 10%), and 3 are too large in size; the changes between them are 71% off (mark 50%), and 24 of 27 go the right way. This missed our marks.", "A search with twice the effort, from another seed, found a lower form, by over 0.02 J/m², in 0 of 40 bare films that keep their phase. The largest gain was 0.00 J/m², or 0% of their mean surface energy.", "The records give the forms so found, but a film with no such start may have missed as much.", "In PBEsol, Quantum ESPRESSO's energies for each area differ from VASP's by 1.1% on average, in 82 of our bare films.", "On average over the 39 of our bare AlN films that had both, one-shot HSE06 differs from self-consistent HSE06 by 0.2% in the energy for each area, +0.12 eV (+1.9%) in the ionisation energy and +0.01 eV (+0.3%) in the gap."], "thickness_at_the_crystal's_density_nm": 1.08, "r²SCAN+rVV10_phase": "Of the 20 bonds that its middle has as cut, it has broken 0, and it has made 0 new. As vectors they lie 0.05 Å from the crystal's. The coordination there is 4.0. So it keeps its phase.", "energies": {"about": "The film's energy over that of its crystal, for the area of its two faces, so it's their mean.", "surface_energy_J_per_m2": {"r²SCAN+rVV10": 2.748, "r²SCAN": 2.549, "PBEsol": 2.461, "LDA": 2.595, "one-shot HSE06": 2.462, "HSE06": 2.455, "spread_as_percent_of_the_main_value": 11}, "the_compound's_usual_phase": "wurtzite (P6₃mc)", "the_film's_energy_over_that_phase's_crystal_meV_per_cation": {"r²SCAN+rVV10": 707.0, "r²SCAN": 659.8, "PBEsol": 635.1, "LDA": 668.1, "one-shot HSE06": 642.2, "HSE06": 640.6}, "its_own_crystal's_part_of_that_meV_per_cation": {"r²SCAN+rVV10": 47.6, "r²SCAN": 48.1, "PBEsol": 44.7, "LDA": 45.3, "one-shot HSE06": 51.4, "HSE06": 51.5}}, "r²SCAN+rVV10_stress": {"about": "The film's stress beyond its crystal's, as the mean of its two faces. It's positive where a face would shrink, and x is along the cell's first axis.", "surface_stress_N_per_m": {"xx": -1.91, "yy": 0.1, "xy": 0.01}}, "levels_eV": {"the_top's_vacuum_over_the_bottom's": {"r²SCAN+rVV10": 0.0, "r²SCAN": 0.0, "PBEsol": 0.0, "LDA": 0.0, "HSE06": 0.0}, "about_the_edges": "Against the vacuum beside each face. The film's own edges are its last filled and first empty levels, wherever in the film they lie. The crystal's edges are those of the bulk, placed by the mean potential at the middle layers' cations, so they leave out surface states and confinement.", "the_film's_own_edges": {"r²SCAN+rVV10": {"top": {"ionisation_energy": 5.78, "electron_affinity": 2.72}, "bottom": {"ionisation_energy": 5.78, "electron_affinity": 2.72}, "gap": 3.06}, "one-shot HSE06": {"top": {"ionisation_energy": 6.39, "electron_affinity": 2.57}, "bottom": {"ionisation_energy": 6.39, "electron_affinity": 2.57}, "gap": 3.82}, "HSE06": {"top": {"ionisation_energy": 6.29, "electron_affinity": 2.45}, "bottom": {"ionisation_energy": 6.29, "electron_affinity": 2.45}, "gap": 3.83}}, "the_crystal's_edges": {"r²SCAN+rVV10": {"top": {"ionisation_energy": 6.48, "electron_affinity": 2.59}, "bottom": {"ionisation_energy": 6.48, "electron_affinity": 2.59}, "gap": 3.89}, "one-shot HSE06": {"top": {"ionisation_energy": 7.05, "electron_affinity": 2.58}, "bottom": {"ionisation_energy": 7.05, "electron_affinity": 2.58}, "gap": 4.47}, "HSE06": {"top": {"ionisation_energy": 6.93, "electron_affinity": 2.38}, "bottom": {"ionisation_energy": 6.93, "electron_affinity": 2.38}, "gap": 4.55}}}, "r²SCAN+rVV10_structure": {"about": "Coordinations are Hoppe's effective ones, with their weighted bond lengths. An anion's charge is Bader's, with its hydrogens'. A face's anions are those down to 1.2 Å under its outer layer of cations.", "space_group_within_0.05_A": "Pmm2", "its_cut_leaves_two_like_faces": true, "the_crystal": {"coordination": 4.0, "bond_A": 1.889, "bader_charge_e": 2.41, "anions": ["1 N on 4 cations at 1.89 Å, -2.41 e"]}, "layers_of_cations_from_the_top": {"coordination": [3.0, 4.0, 4.0, 4.0, 4.0, 4.0, 3.0], "bond_A": [1.801, 1.885, 1.894, 1.889, 1.894, 1.885, 1.801], "bader_charge_e": [2.35, 2.41, 2.4, 2.4, 2.4, 2.41, 2.35]}, "spacings_between_them_A": [1.304, 1.601, 1.532, 1.532, 1.601, 1.304], "their_changes_from_the_crystal's_percent": [-15.5, 3.8, -0.7, -0.7, 3.8, -15.5], "each_face's_anions_and_any_foreign_ones_inside": {"top": ["1 N on 3 cations at 1.81 Å, -2.34 e"], "bottom": ["1 N on 3 cations at 1.81 Å, -2.34 e"]}, "cell_A": [[3.085, 0.0, 0.0], [0.0, 4.362, 0.0], [0.0, 0.0, 23.2]], "fractional_positions": {"N": "0.5113 0.7598 0.6988; 0.0113 0.2536 0.6333; 0.5114 0.7493 0.5667; 0.0114 0.2510 0.5000; 0.5114 0.7493 0.4333; 0.0114 0.2536 0.3666; 0.5114 0.7598 0.3012", "Al": "0.0114 0.9590 0.6912; 0.5113 0.5001 0.6351; 0.0114 0.9999 0.5660; 0.5114 0.5013 0.5000; 0.0114 0.9999 0.4340; 0.5114 0.5000 0.3649; 0.0115 0.9590 0.3087"}}, "run_times": ["a crystal's r²SCAN+rVV10 relaxation in VASP, with steps from PET-MAD, 2 runs (2 to 4 atoms): 86 to 162 s each on 8 vCPUs (AMD EPYC).", "a search of the faces with the learned potential PET-MAD, 2 runs (14 atoms): 93 to 112 s each on 16 vCPUs (AMD EPYC).", "a film's r²SCAN+rVV10 relaxation in VASP, with steps from PET-MAD (14 atoms): 200 s on 8 vCPUs (AMD EPYC).", "a film's single points in VASP, in r²SCAN+rVV10, r²SCAN, PBEsol and the LDA, with Bader's charges by critic2 (14 atoms): 201 s on 8 vCPUs (Intel Xeon).", "a film's one-shot HSE06 single point in VASP, after one in r²SCAN+rVV10 (14 atoms): 99 s on 16 vCPUs (Intel Xeon).", "a film's HSE06 single point in VASP, after one in r²SCAN+rVV10 (14 atoms): 322 s on 16 vCPUs (AMD EPYC).", "a crystal's single points in VASP, in r²SCAN+rVV10, r²SCAN, PBEsol and the LDA, with Bader's charges by critic2, 3 runs (2 to 4 atoms): 71 to 229 s each on 8 vCPUs (AMD EPYC, Intel Xeon).", "a crystal's one-shot HSE06 single point in VASP, after one in r²SCAN+rVV10, 3 runs (2 to 4 atoms): 40 to 73 s each on 8 vCPUs (AMD EPYC).", "a crystal's HSE06 single point in VASP, after one in r²SCAN+rVV10, 3 runs (2 to 4 atoms): 162 to 259 s each on 16 vCPUs (AMD EPYC, Intel Xeon)."]}